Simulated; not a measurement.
{"formula": "NaBiCoCl6", "space_group": "P-31c", "property": "relaxed structure and formation energy", "method": {"name": "r²SCAN+U+rVV10 (U = 2.3 eV on Co)", "program": "dft", "known_error": "On oxides and halides with a U in our tests, it missed measured formation enthalpies by 0.03 eV per atom and volumes by 2% on average. Its competing phases and elements may have used any of our builds. Put on one zero, their energies agreed within 0.13 meV per atom in nine of ten, but about one magnetic run in fifty ended in another state."}, "notes": ["A learned potential took the relaxation's first steps, and DFT finished it. No distortion of lower symmetry was looked for, except any that an order of spins or orbitals brings, so the crystal may be unstable against one.", "The values with spin–orbit coupling rest on a further run, with no atom moved and the spins started along c. All the others leave it out. In our tests on four compounds of Pb, formation energies lay 0.12 eV per atom below measured enthalpies on average without the coupling, and 0.03 below with it.", "The hull is built from a list of measured and predicted phases of these elements, in the same method. Most of those were relaxed by a learned potential and then loosely by DFT, which in a few left the potential's cell as it was.", "The energies of the metals with a U, and of O₂, F₂ and Cl₂, each have a shift that is fitted to measured formation enthalpies.", "The formation energy is relative to bcc Na, rhombohedral Bi, Co's fitted energy and Cl₂'s fitted energy.", "Our list of phases has no other structure of this formula, so none was compared.", "In our tests on five chlorides and bromides, the gap in r²SCAN with a U was up to 1.5 eV too narrow.", "With spin–orbit coupling a gap in r²SCAN+U+rVV10 is usually too narrow, so it needn't be nearer the real one than the gap without.", "r²SCAN+U+rVV10 can choose the wrong magnetic order, or give one to a crystal that really has none."], "caution": "Some of these results are doubtful; see the notes after them.", "values": {"formation_energy_eV_per_atom": -1.316, "energy_above_hull_meV_per_atom": 13, "band_gap_eV": 3.14, "gap_is_direct": true, "least_direct_gap_eV": 3.14, "density_g_per_cm3": 3.7, "volume_Å3_per_atom": 25.14, "magnetic_order": "antiferromagnetic", "kind_of_order_is_decided_in_this_method": false, "net_moment_μB_per_formula_unit": 0.0, "formation_energy_with_spin_orbit_eV_per_atom": -1.266, "band_gap_with_spin_orbit_eV": 2.98, "dimensions_of_bonding": 3, "is_polar": false, "nearest_neighbours_Å": {"Co–Cl": 2.46, "Bi–Cl": 2.71, "Na–Cl": 2.8}, "neighbours": {"Na": "6 Cl at 2.80 Å [NaCl₆ octahedron]", "Bi": "6 Cl at 2.71 Å [BiCl₆ octahedron, angles 80 to 95°]", "Co": "6 Cl at 2.46 Å [CoCl₆ octahedron]", "Cl": "1 Co at 2.46 Å, 1 Bi at 2.71 Å and 1 Na at 2.80 Å"}, "shortest_distances_of_other_pairs_Å": {"Bi–Co": 3.83}, "lowest_mixture_of_other_formulas": [{"formula": "NaBiCl4", "space_group": "P-1", "share_of_atoms": 0.667, "formation_energy_eV_per_atom": -1.463, "structure_is_from": "our own calculations"}, {"formula": "CoCl2", "space_group": "R-3m", "share_of_atoms": 0.333, "formation_energy_eV_per_atom": -1.06, "structure_is_from": "the Materials Project"}], "energy_above_that_mixture_meV_per_atom": 13}, "structure": {"cell": {"a": 6.632, "c": 11.88}, "sites": [["Na", "2b", 0, 0, 0], ["Bi", "2c", "1/3", "2/3", 0.25], ["Co", "2d", "2/3", "1/3", 0.25], ["Cl", "12i", 0.0297, 0.366, 0.6296]], "relaxed_in": "r²SCAN+U+rVV10 (U = 2.3 eV on Co)", "before_relaxation": {"source": "a calculated one from the Alexandria database", "space_group": "P-31c", "cell": {"a": 6.717, "c": 12.398}, "sites": [["Na", "2b", 0, 0, 0], ["Bi", "2c", "1/3", "2/3", 0.25], ["Co", "2d", "2/3", "1/3", 0.25], ["Cl", "12i", 0.0312, 0.3715, 0.6346]]}}, "notes_on_the_results": {"notes": ["The lowest orders that were compared lie within 1 meV per magnetic atom of each other, so in this method the crystal would order only below about 10 K, if at all, unless other pairs of spins couple more strongly.", "Through its 6 Cl, Na shares corners with 6 Bi and 6 Co. Through its 6 Cl, Bi shares edges with 3 Co, and corners with 6 Na. Through its 6 Cl, Co shares edges with 3 Bi, and corners with 6 Na.", "The magnetic order is undecided, since the lowest states are too close to rank with confidence.", "Occupations of the d shells' natural orbitals, out of 1 for each spin, with U = 2.3 eV on Co: Co, majority 1.00 × 5 and minority 0.99 × 2, 0.13 × 2, 0.04.", "The electrons with a U may settle in several states, and this is the lowest that a search found in this cell.", "The band gap is direct, at M. The conduction bands are as low at a point near k = (0.33, 0.33, 0.17), to within 0.01 eV. Here k is in the reciprocal axes of the conventional cell."]}, "run_times": {"relaxation_and_ground_state": ["The learned potential PET-OMat, first guess at the structure, which DFT may not use (18 atoms): 10 s on 4 vCPUs (AMD EPYC).", "r²SCAN+U+rVV10 single point, 8 runs (18 atoms): from 13 s (32 k-points, light settings) to 39 s (32 k-points, spin-polarised) on 4 vCPUs (Intel Xeon), summing to 3.5 min.", "r²SCAN+U+rVV10 single point, 6 runs (spin-polarised): from 16 s (36 atoms, 16 k-points, light settings) to 32 s (18 atoms, 144 k-points) on 16 vCPUs, summing to 2.4 min.", "r²SCAN+U+rVV10 search for the lowest filling of the orbitals, 2 runs (18 atoms, 12 k-points, spin-polarised, light settings): 35 s to 3.0 min each on 4 vCPUs (Intel Xeon).", "r²SCAN+U+rVV10 relaxation (18 atoms, 32 k-points, spin-polarised, 6 steps): 24 s on 16 vCPUs (AMD EPYC).", "r²SCAN+U+rVV10 single point with band energies, 3 runs (18 atoms, spin-polarised): from 24 s (18 k-points, bands at 14 k-points) to 51 s (144 k-points, bands at 35 k-points) on 16 vCPUs (Intel Xeon), summing to 1.8 min.", "r²SCAN+U+rVV10+SOC single point with band energies, 2 runs (18 atoms, 18 k-points): 41 s (bands at 14 k-points) and 50 s (with a search for the band edges over many further k-points) on 16 vCPUs (Intel Xeon).", "Together these used 2.1 vCPU-hours."]}}